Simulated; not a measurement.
{"formula": "K4BaSi3O9", "space_group": "Ama2", "property": "orbital make-up of the electronic states", "method": {"name": "r²SCAN, with Löwdin's projections of the states", "program": "our DFT code", "known_error": "In our tests on 61 crystals, our DFT code and VASP agreed within 0.05 eV on a centre and 1 point on a share nine times in ten, but another choice of orbitals often changes a share by 10 to 60% of itself, and typically moves a centre by 0.1 eV, or by 0.3 for an early metal's d and 0.7 for a metal's p."}, "notes": ["Our DFT code projects the states on free atoms' orbitals, made orthogonal by Löwdin's method, and our own script averages over energy, so counts and shares are approximate.", "A shell's centre is the mean energy of the middle 80% of its filled states, over all its element's atoms, and its marks are the means around their 10% and 90% points. Its count includes its share of the bonds, so a formally empty shell has one too.", "What a shell has below the lowest energy that is counted, as in the 2s bands of N, O and F, is left out, so its count can be short.", "Energies are from the valence-band top, and states are counted down to −12 eV, or −17 for K 3p and Ba 5p. A shell may have gaps between its marks, so its centre is a mean and needn't be a level. Weight in a distant band can pull a mark far out, and the centre too.", "The shares of the highest filled and the lowest empty state are means over any states that are degenerate with them. Those within 0.3 eV can differ, since a flatter band nearby can outweigh that state.", "The empty d shell of Ba is projected on for the shares, and not for the counts.", "The d shell of Ba is wide enough to take in part of the neighbours' states, so its weight in the filled states can be too high.", "These states are calculated without spin–orbit coupling, which would split Ba 5p.", "The remaining notes are on the crystal's structure and ground state.", "The gap in r²SCAN is typically 20 to 30% too narrow, by our tests."], "caution": "Some of these results are doubtful; see the notes after them.", "values": {"filled_shells": {"K 3p": {"electrons_per_atom": 6.0, "centre_eV": -11.73, "lower_mark_eV": -12.0, "upper_mark_eV": -11.4}, "Ba 5p": {"electrons_per_atom": 5.9, "centre_eV": -10.13, "lower_mark_eV": -10.2, "upper_mark_eV": -8.8}, "Si 3p": {"electrons_per_atom": 1.0, "centre_eV": -3.86, "lower_mark_eV": -7.6, "upper_mark_eV": -1.2}, "O 2p": {"electrons_per_atom": 5.3, "centre_eV": -1.93, "lower_mark_eV": -5.5, "upper_mark_eV": -0.3}}, "shares_within_0.3_eV_of_the_valence_band_top_percent": {"O 2p": 96, "Ba 5d": 1, "Si 3p": 1, "the rest": 3}, "shares_within_0.3_eV_of_the_conduction_band_bottom_percent": {"Ba 5d": 5, "O 2p": 3, "the rest": 92}, "shares_of_the_highest_filled_state_percent": {"O 2p": 97, "the rest": 2}, "shares_of_the_lowest_empty_state_percent": {"Ba 5d": 5, "O 2p": 1, "the rest": 94}}, "structure": {"cell": {"a": 11.141, "b": 8.117, "c": 11.974}, "sites": [["K", "4a", 0, 0, 0], ["K", "4a", 0, 0, 0.4725], ["K", "4b", 0.25, 0.0496, 0.6876], ["K", "4b", 0.25, 0.2422, 0.9696], ["Ba", "4b", 0.25, 0.0033, 0.2255], ["Si", "4b", 0.25, 0.2725, 0.4274], ["Si", "8c", 0.0266, 0.3028, 0.246], ["O", "4a", 0, 0, 0.7172], ["O", "4b", 0.25, 0.0814, 0.4619], ["O", "4b", 0.25, 0.4079, 0.5235], ["O", "8c", 0.0856, 0.2248, 0.1362], ["O", "8c", 0.0923, 0.2782, 0.7971], ["O", "8c", 0.132, 0.3065, 0.3452]], "relaxed_in": "r²SCAN", "starting_structure": "a calculated one from the Materials Project"}, "ground_state": {"method": "r²SCAN", "program": "our DFT code", "energy_above_hull_meV_per_atom": 0, "magnetic_order": "none"}, "notes_on_the_results": {"notes": ["The highest energy at which K 3p holds most of the states is −11.27 eV, and the next band begins 1.00 eV above that. The highest energy at which Ba 5p holds most of the states is −9.97 eV, and the next band begins 1.55 eV above that.", "The rest of the states lies in shells that aren't named, such as most elements' outer s, or in no orbital, as between the atoms. At the conduction-band bottom it is so large that the named shells are a poor description. Most metals' empty p shells aren't projected on, so their neighbours' counts and shares take in part of that weight."]}, "run_times": {"this_property": ["Our DFT code, r²SCAN single point with density of states, 2 runs (34 atoms, 48 k-points, 405-point k-mesh for the density of states): 2.0 to 2.1 min each on 16 vCPUs (AMD EPYC).", "Of these, the runs added for the analysis of the shells (methods run: r²SCAN) used 31 vCPU-minutes.", "Of these, the runs added for the analysis of the band edges (methods run: r²SCAN) used 34 vCPU-minutes.", "A calculation may also rest on runs that weren't added for it."]}}